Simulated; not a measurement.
{"formula": "BaMnBiF", "space_group": "P4/nmm", "property": "electronic permittivity and Born charges", "method": {"name": "HSE06 perturbation theory, with the ions held, on the structure from r²SCAN+rVV10, in its magnetic order", "program": "dft", "known_error": "In our tests of HSE06 on 15 magnetic insulators, beside four in which it gave no value or didn't finish, the electronic permittivity was typically 6% from the measured one, and no crystal's mean error was much over 10%, except in two compounds of Eu, whose values were 20 and 51% too high."}, "notes": ["The structure's stability wasn't tested in HSE06.", "The values leave out spin–orbit coupling.", "The remaining notes are on the crystal's structure and ground state.", "Without spin–orbit coupling, the gap in r²SCAN+rVV10 of a compound of Pb, Bi or Po can be far wider than the real one, as it is in PbTe and Bi₂Te₃.", "With spin–orbit coupling a gap in r²SCAN+rVV10 is usually too narrow, so it needn't be nearer the real one than the gap without.", "r²SCAN+rVV10 can choose the wrong magnetic order, or give one to a crystal that really has none."], "caution": "Some of these results are doubtful; see the notes after them.", "structure": {"origin_choice": 2, "cell": {"a": 4.526, "c": 9.79}, "sites": [["Ba", "2c", 0.25, 0.25, 0.358], ["Mn", "2a", 0.75, 0.25, 0], ["Bi", "2c", 0.25, 0.25, 0.8259], ["F", "2b", 0.75, 0.25, 0.5]], "relaxed_in": "r²SCAN+rVV10", "starting_structure": "a calculated one from the Open Quantum Materials Database"}, "values": {"electronic_permittivity": null, "refractive_index": null, "principal_refractive_indices": null, "birefringence": null, "reflectance_below_the_gap": null, "electronic_polarisability_Å3_per_formula_unit": null, "electronic_permittivity_tensor": null, "born_charges_e": null}, "ground_state": {"method": "r²SCAN+rVV10", "program": "dft", "energy_above_hull_meV_per_atom": 0, "magnetic_order": "antiferromagnetic"}, "notes_on_the_results": {"notes": ["The numbers that follow are only as calculated, and are too unsure to count as results. The response to a field didn't converge with the k-points of our usual mesh, and a run on a finer one gave no result.", "Electronic permittivity ε∞, with the ions held: 8.29 in the plane of a and b and 5.20 along c, with a mean of 7.26. Well below the gap and above the vibrations, the mean gives a refractive index of 2.695, and the birefringence is 0.600, with the lower index for a field along c.", "Born charges in e, as means over directions: Ba +3.09 (principal values +2.76, +2.76 and +3.75), Mn +1.04 (principal values +0.27, +1.43 and +1.43), Bi −2.17 (principal values −2.61, −2.61 and −1.28), F −1.97 (principal values −2.75, −1.58 and −1.58).", "Where the gap without exact exchange is narrow or closed, as it is here, HSE06's electronic permittivity can be far off."]}, "run_times": {"this_property": ["HSE06 single point (16 atoms, 32 k-points, spin-polarised): 42 s on 16 vCPUs (AMD EPYC).", "HSE06 DFPT permittivity and Born charges with their ground state (16 atoms, 32 k-points, spin-polarised): 25 min on 32 vCPUs (AMD EPYC).", "PBEsol+U single point, 2 runs (16 atoms, spin-polarised): 15 s (32 k-points) and 20 s (98 k-points) on 4 vCPUs (AMD EPYC).", "PBEsol+U single point with band energies (16 atoms, 98 k-points, bands at 64 k-points, spin-polarised): 29 s on 16 vCPUs (AMD EPYC).", "PBEsol+U single point with band energies, 5 runs (16 atoms, 98 k-points, spin-polarised): from 21 s to 25 s (both of those: bands at 9 k-points) on 4 vCPUs (AMD EPYC), summing to 1.9 min.", "HSE06 DFPT permittivity and Born charges with their ground state, unfinished (16 atoms, 98 k-points, spin-polarised): 10 h on 32 vCPUs (AMD EPYC).", "Together these used 334 vCPU-hours."]}}